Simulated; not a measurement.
{"formula": "ZnSbF5", "space_group": "C2/c", "property": "relaxed structure and formation energy", "method": {"name": "r²SCAN", "program": "dft", "known_error": "On oxides and halides in our tests, it missed measured formation enthalpies by 0.07 eV per atom and volumes by 1% on average. Its competing phases and elements may have used any of our builds. Put on one zero, their energies agreed within 0.13 meV per atom in nine of ten, but about one magnetic run in fifty ended in another state."}, "notes": ["The values with spin–orbit coupling rest on a further run, with no atom moved. All the others leave it out.", "The hull is built from a list of measured and predicted phases of these elements, in the same method. Most of those were relaxed by a learned potential and then loosely by DFT, which in a few left the potential's cell as it was.", "A label such as F1 counts that element's sites, in the structure's order.", "The formation energy is relative to hcp Zn, rhombohedral Sb and F₂ molecules.", "The gap of a halide in r²SCAN is typically 25 to 35% too narrow, by our tests."], "structure": {"cell": {"a": 8.247, "b": 6.887, "c": 7.644, "beta": 109.52}, "sites": [["Zn", "4a", 0, 0, 0], ["Sb", "4e", 0, 0.4947, 0.25], ["F", "4e", 0, 0.0602, 0.25], ["F", "8f", 0.051, 0.3044, 0.5881], ["F", "8f", 0.2511, 0.0619, 0.0832]], "relaxed_in": "r²SCAN", "before_relaxation": {"source": "a calculated one from the Alexandria database", "space_group": "C2/c", "cell": {"a": 8.88, "b": 6.97, "c": 7.717, "beta": 113.25}, "sites": [["Zn", "4a", 0, 0, 0], ["Sb", "4e", 0, 0.4797, 0.25], ["F", "4e", 0, 0.076, 0.25], ["F", "8f", 0.0196, 0.3113, 0.5732], ["F", "8f", 0.2468, 0.0318, 0.106]]}}, "values": {"formation_energy_eV_per_atom": -2.464, "energy_above_hull_meV_per_atom": 64, "cohesive_energy_eV_per_atom": 3.67, "band_gap_eV": 4.81, "gap_is_direct": true, "least_direct_gap_eV": 4.81, "density_g_per_cm3": 4.58, "volume_Å3_per_atom": 14.61, "magnetic_order": "none", "formation_energy_with_spin_orbit_eV_per_atom": -2.457, "band_gap_with_spin_orbit_eV": 4.77, "least_direct_gap_with_spin_orbit_eV": 4.77, "dimensions_of_bonding": 3, "is_polar": false, "nearest_neighbours_Å": {"Zn–F": 1.96, "Sb–F": 1.99}, "neighbours": {"Zn": "6 F (2 at 1.96, 2 at 2.00 and 2 at 2.20 Å) [ZnF₆ octahedron, uneven bonds]", "Sb": "6 F (2 at 1.99, 2 at 2.07 and 2 at 2.80 Å) [1 more F at 2.99 Å]", "F1": "2 Zn at 1.96 Å (156° apart)", "F2": "2 Sb at 1.99 and 2.80 Å and 1 Zn at 2.20 Å", "F3": "1 Zn at 2.00 Å and 1 Sb at 2.07 Å (Zn–F–Sb 149°)"}, "shortest_distances_of_other_pairs_Å": {"Zn–Zn": 3.82, "Sb–Sb": 3.82, "Zn–Sb": 3.91}, "lowest_mixture_of_other_formulas": [{"formula": "SbF3", "space_group": "Ama2", "share_of_atoms": 0.571, "formation_energy_eV_per_atom": -2.482, "structure_is_from": "the Materials Project"}, {"formula": "ZnF2", "space_group": "P4_2/mnm", "share_of_atoms": 0.429, "formation_energy_eV_per_atom": -2.591, "structure_is_from": "the Materials Project"}], "energy_above_that_mixture_meV_per_atom": 64}, "notes_on_the_results": {"notes": ["DFT reaches this structure both by itself and after a learned potential has taken the relaxation's first steps. No distortion of lower symmetry was looked for, except any that an order of spins or orbitals brings, so the crystal may be unstable against one.", "Through its 6 F, Zn shares corners with 2 Zn (Zn–F–Zn 156°) and 6 Sb. Through its 6 F, Sb shares edges with 2 Sb, and corners with 6 Zn.", "Another structure of this formula, one from the Materials Project in space group P2_1/c, lies 28 meV per atom below the crystal. That structure has a formation energy of −2.493 eV per atom and 14.0 Å³ per atom, and is listed with 28 atoms in its primitive cell. On its own mesh of k-points, that structure's gap is 4.4 eV in r²SCAN.", "No moments survive from a start with parallel spins.", "The band gap is direct, at the zone-boundary point k = (0.5, 0.5, 0). The conduction bands are as low at a point near k = (0.5, 0.4, 0.07), to within 0.01 eV. Here k is in the reciprocal axes of the conventional cell."]}, "run_times": {"relaxation_and_ground_state": ["The learned potential PET-MAD, first guess at the structure, which DFT may not use (14 atoms): 17 s on 4 vCPUs (AMD EPYC).", "r²SCAN single point, 4 runs (14 atoms): from 8 s (36 k-points) to 19 s (192 k-points) on 4 vCPUs (AMD EPYC), summing to 56 s.", "r²SCAN relaxation (14 atoms, 48 k-points, 6 steps): 8 s on 16 vCPUs (AMD EPYC).", "r²SCAN relaxation, 2 runs (14 atoms): 14 s (36 k-points, 2 steps) and 17 s (32 k-points, 7 steps) on 4 vCPUs (AMD EPYC).", "r²SCAN single point with band energies (14 atoms, 48 k-points, bands at 109 k-points): 9 s on 16 vCPUs (AMD EPYC).", "r²SCAN single point with band energies, 2 runs (14 atoms, 48 k-points): 20 s (bands at 60 k-points) and 20 s (bands at 51 k-points) on 4 vCPUs (AMD EPYC).", "r²SCAN+SOC single point with band energies (14 atoms, 36 k-points, bands at 13 k-points): 10 s on 16 vCPUs (AMD EPYC).", "Together these used 17 vCPU-minutes."]}}